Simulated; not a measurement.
{"formula": "Rb2LiMnBr6", "space_group": "P-3m1", "property": "band gap", "method": {"name": "HSE06, without phonons or spin–orbit coupling", "program": "dft", "known_error": "In our tests HSE06 and r²SCAN disagreed on which magnets are half-metals, as on Co₂MnSi and Co₂FeSi, and we have no test of one spin's gap against measurement."}, "notes": ["HSE06 exaggerates a metal's splitting of the spins, and can make a half-metal of one that really has no such gap, or no moments.", "The calculation keeps the crystal's symmetry, so it could miss a gap that needs orbitals or charges to order, or atoms to pair.", "The remaining notes are on the crystal's structure and ground state.", "r²SCAN+U+rVV10 can choose the wrong magnetic order, or give one to a crystal that really has none."], "caution": "The crystal's structure or ground state is in some doubt; see the notes after the results.", "values": {"band_gap_eV": 0.0, "gap_of_one_spin_eV": 4.47, "sizes_of_the_largest_moments_within_atomic_spheres_μB": {"Mn": 4.17}}, "structure": {"cell": {"a": 7.272, "c": 6.34}, "sites": [["Rb", "2d", "1/3", "2/3", 0.2633], ["Li", "1a", 0, 0, 0], ["Mn", "1b", 0, 0, 0.5], ["Br", "6i", 0.1662, 0.8338, 0.7379]], "relaxed_in": "r²SCAN+U+rVV10 (U = 1.7 eV on Mn)", "starting_structure": "a calculated one, made by putting other elements into a structure from the Materials Project or the Crystallography Open Database and relaxing it with the learned potential PET-OMat"}, "ground_state": {"method": "r²SCAN+U+rVV10", "program": "dft", "energy_above_hull_meV_per_atom": 16, "band_gap_eV": 0.0, "magnetic_order": "ferromagnetic", "kind_of_order_is_decided_in_this_method": false}, "notes_on_the_results": {"notes": ["The valence and conduction bands overlap, by at least 0.50 eV.", "It is a half-metal in HSE06: the minority spin has a gap of 4.47 eV, with the Fermi level about 0.8 eV above the gap's lower edge.", "In r²SCAN+U+rVV10 it is a half-metal too.", "The remaining notes are on the crystal's structure and ground state.", "The magnetic order is undecided, since the lowest states are too close to rank with confidence.", "The Mn ions lie on a symmetry axis and, by a rough count from the net moment, may have their d level partly filled. Uniform strains that split it led to no clearly lower state, but no run started from a Jahn–Teller distortion that alternates from ion to ion. So r²SCAN+U+rVV10 could have missed a gap that needs such a distortion, or an order of the orbitals or charges.", "The crystal comes out as a metal with its U, which suits insulators: a U favours moments, and an order of charges or orbitals that would open a gap can be missed."]}, "run_times": {"this_property": ["HSE06 single point with band energies (10 atoms, 80 k-points, bands at 8 k-points, spin-polarised): 34 s on 16 vCPUs (AMD EPYC).", "HSE06 single point with band energies (10 atoms, 80 k-points, bands at 8 k-points, spin-polarised): 35 s on 32 vCPUs (Intel Xeon).", "PBEsol+U single point, 2 runs (10 atoms, 9 k-points, spin-polarised): 5 to 6 s each on 4 vCPUs (Intel Xeon).", "PBEsol+U search for the lowest filling of the orbitals (10 atoms, 9 k-points, spin-polarised, light settings): 4 s on 4 vCPUs (Intel Xeon).", "Together these used 29 vCPU-minutes."]}}